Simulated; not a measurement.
{"formula": "Mg3CoCl8", "space_group": "R-3m", "property": "lattice thermal conductivity", "of": {"temperature_K": 600}, "method": {"name": "the phonons' Boltzmann equation with three-phonon, four-phonon and isotope scattering but none by spins, and wave-like tunnelling between branches, on forces from r²SCAN+U+rVV10", "program": "The DFT code, phono3py 4.13 and FourPhonon 1.3, with our own scripts for the force constants", "known_error": "In our test of r²SCAN+rVV10 near 300 K on 14 crystals of layers or chains, and none of molecules, it was typically a factor of 1.4 from the measured value, and mostly too high. None of those was a metal or a magnet, or held hydrogen."}, "notes": ["The crystal is taken as perfectly ordered, and any mixing of its elements on one kind of site, as in a solid solution, would usually lower the conductivity, and greatly if their masses differ widely.", "The conductivity is a mean over directions, for the perfect lattice as it is at 0 K, whether or not that survives to this temperature.", "The force constants were fitted to the forces in 46 randomly displaced supercells, with Born charges found by perturbation theory with PBEsol+U, on the crystal as relaxed in that, with a U of 3.32 eV on Co.", "Across weak bonds the value is the least sure: in three layered crystals, other random supercells moved it by 11 to 24%, and the ratio of the best direction to the worst by up to 37%.", "The strongest bonds set the cubic forces' share, which says little of a loosely held atom.", "The carriers' medians are weighted by the heat that each mode carries, and that of the free path needn't be the product of the other two. These medians follow whichever modes still carry the heat, so more scattering can raise them.", "The carriers' speed along a direction is only its part that way, and the figures that name no direction are of the mean.", "Branches are counted from the lowest at each wavevector.", "The phonons' mesh has 729 wavevectors, and a listed mode's share of the heat is that of all its equivalent wavevectors together. The modes nearest Γ also stand for the longer waves that the mesh misses, so their shares, and those of the lowest frequencies, depend on the mesh.", "Tunnelling between branches is in the conductivity, and is left out of the shares of the heat and of the medians.", "An element's sites are numbered in the order in which the structure lists them.", "The heat capacity and the diffusivity too are the vibrations' alone.", "Wavevectors q are in the reciprocal axes of the conventional cell.", "The remaining notes are on the crystal's structure and ground state.", "In our tests on five chlorides and bromides, the gap in r²SCAN with a U was up to 1.5 eV too narrow.", "r²SCAN+U+rVV10 can choose the wrong magnetic order, or give one to a crystal that really has none."], "caution": "Some of these results are doubtful; see the notes after them.", "values": {"conductivity_W_per_m_K": 2.4, "conductivity_by_axis_W_per_m_K": {"a": 3.3, "b": 3.3, "c": 0.67}, "isotopically_pure_conductivity_W_per_m_K": 2.5, "conductivity_in_100_nm_grains_W_per_m_K": 2.1, "conductivity_by_axis_within_one_100_nm_grain_W_per_m_K": {"a": 2.9, "b": 2.9, "c": 0.52}, "frequency_below_which_heat_is_carried_in_100_nm_grains_cm-1": {"50%": 63, "90%": 151}, "percent_of_heat_by_the_lowest_three_branches_in_100_nm_grains": 65, "lattice_thermal_diffusivity_mm2_per_s": 1.3, "isochoric_heat_capacity_MJ_per_m3_K": 1.86, "heat_carriers": {"median_free_path_nm": 11, "median_speed_km_per_s": 2.8, "median_lifetime_ps": 3.3, "percent_of_heat_capacity_that_carries_half_the_heat": 2.2}, "heat_carriers_along_the_best_direction": {"median_speed_km_per_s": 2.5, "median_lifetime_ps": 2.8, "percent_of_heat_capacity_that_carries_half_the_heat": 1.4}, "heat_carriers_along_the_worst_direction": {"median_speed_km_per_s": 1.8, "median_lifetime_ps": 7.6, "percent_of_heat_capacity_that_carries_half_the_heat": 0.18}, "frequency_below_which_heat_is_carried_cm-1": {"50%": 57, "90%": 143}, "percent_of_heat_by_frequency_cm-1": {"0 to 20": 7, "20 to 40": 25, "40 to 60": 21, "60 to 80": 12, "80 to 100": 11, "100 to 120": 9, "120 to 140": 4, "140 to 160": 3, "160 to 180": 2, "180 to 200": 2, "over 200": 4}, "percent_of_heat_by_branch": {"1": 19, "2": 24, "3": 28, "4": 5, "5": 5, "6": 1, "7 to 36": 19}, "modes_that_carry_the_most_heat": [{"branch": 3, "at": "q = (1/9, 0, 0)", "equivalent_wavevectors": 6, "frequency_cm-1": 32, "speed_km_per_s": 5.4, "lifetime_ps": 12, "percent_of_heat": 3.6}, {"branch": 3, "at": "q = (1/9, 0, 1/3)", "equivalent_wavevectors": 6, "frequency_cm-1": 35, "speed_km_per_s": 5.0, "lifetime_ps": 11, "percent_of_heat": 2.9}, {"branch": 2, "at": "q = (1/9, 0, 0)", "equivalent_wavevectors": 6, "frequency_cm-1": 19, "speed_km_per_s": 3.3, "lifetime_ps": 23, "percent_of_heat": 2.7}, {"branch": 3, "at": "q = (0, 1/9, 1/3)", "equivalent_wavevectors": 6, "frequency_cm-1": 34, "speed_km_per_s": 5.0, "lifetime_ps": 9.2, "percent_of_heat": 2.3}, {"branch": 3, "at": "q = (1/9, 1/9, 1/3)", "equivalent_wavevectors": 12, "frequency_cm-1": 56, "speed_km_per_s": 5.0, "lifetime_ps": 4.4, "percent_of_heat": 1.8}, {"branch": 2, "at": "q = (0, 1/9, 1/3)", "equivalent_wavevectors": 6, "frequency_cm-1": 23, "speed_km_per_s": 3.0, "lifetime_ps": 18, "percent_of_heat": 1.7}, {"branch": 2, "at": "q = (1/9, 0, 1/3)", "equivalent_wavevectors": 6, "frequency_cm-1": 21, "speed_km_per_s": 2.9, "lifetime_ps": 15, "percent_of_heat": 1.4}, {"branch": 3, "at": "q = (1/9, 1/9, 2/3)", "equivalent_wavevectors": 12, "frequency_cm-1": 58, "speed_km_per_s": 4.6, "lifetime_ps": 3.8, "percent_of_heat": 1.2}], "heat_capacity_weighted_anharmonic_linewidth_percent_of_frequency": 5.5, "cubic_forces_at_classical_thermal_displacements_percent_of_harmonic": 29, "four_phonon_percent_of_heat_carrying_phonons_scattering": 12, "tunnelling_percent_of_conductivity": 16}, "structure": {"cell": {"a": 7.209, "c": 17.446}, "sites": [["Mg", "9d", 0.5, 0, 0.5], ["Co", "3b", 0, 0, 0.5], ["Cl", "6c", 0, 0, 0.2452], ["Cl", "18h", 0.1647, 0.8353, 0.5777]], "relaxed_in": "r²SCAN+U+rVV10 (U = 2.3 eV on Co)", "starting_structure": "a calculated one from the Alexandria database"}, "ground_state": {"method": "r²SCAN+U+rVV10", "program": "dft", "energy_above_hull_meV_per_atom": 2, "magnetic_order": "antiferromagnetic"}, "notes_on_the_results": {"notes": ["The forces are those of the antiferromagnetic state that was calculated, at 0 K. Its spins or orbitals then have less symmetry than the crystal, so the fit averages the force constants over their domains, and misses the harmonic forces by 0.4%. Heat that the spins carry is left out, and so is their scattering of phonons. That scattering would lower the lattice's part, above all where the spins are disordered. In our test at 300 K, MnF₂, MnO and MnTe, and NiO and Fe₂O₃ with a U, came out at 0.7 to 1.4 times their measured conductivities, but Cr₂O₃ at 3.4 times.", "The conductivity would be 13% higher without four-phonon scattering, and 4% lower in the relaxation-time approximation.", "Our own correction for the longest sound waves, which phono3py's mesh samples poorly, gives 7% of the conductivity.", "The grains' walls are taken to scatter every phonon. The conductivity in grains includes 0.38 W/(m K) of tunnelling, which was calculated again with the walls' scattering added to the modes' widths. The values by axis within one grain include tunnelling.", "Tunnelling isn't calculated again for the mean values without four-phonon scattering and with one isotope of each element, but is held at 0.38 W/(m K).", "By the fitted force constants, the lowest optical mode at Γ is 94 cm⁻¹, with 55% of its kinetic energy on Co, 33% on Cl (20% on Cl2 and 12% on Cl1) and 12% on Mg; and the lowest mode of the waves that double the cell, at q = (0, 0, 3/2), is 28 cm⁻¹, moving the atoms mostly perpendicular to c, with 67% of its kinetic energy on Cl (51% on Cl2 and 17% on Cl1), 18% on Mg and 15% on Co. Under 40 cm⁻¹ the fit can be off by tens of cm⁻¹, and can hide a weak instability. A mode can be low because its atoms are heavy, so these shares needn't show which atom is held most loosely.", "At 600 K its phonons are strongly damped. Heat then also shifts their frequencies, which is left out, and can change the value by a third or more.", "A separate calculation of its harmonic spectrum, by frozen waves, found no imaginary mode at its own wavevectors.", "The remaining notes are on the crystal's structure and ground state.", "The crystal's relaxation began in space group C2/m with 12 atoms in the primitive cell, and ended within 0.03 Å of the higher symmetry of space group R-3m.", "The spins lie 7.2 Å or more apart and hardly couple, so they would be paramagnetic at all but the lowest temperatures."]}, "run_times": {"this_property": ["Drawing of randomly displaced supercells: 2 s on 4 vCPUs (AMD EPYC).", "r²SCAN+U+rVV10 single point, 50 runs (spin-polarised): from 20 s (72 atoms, 2 k-points) to 5.3 min (120 atoms, 6 k-points) on 16 vCPUs (Intel Xeon), summing to 65 min.", "PBEsol+U single point, 2 runs (24 atoms, 24 k-points, spin-polarised): 10 to 18 s each on 16 vCPUs (Intel Xeon).", "PBEsol+U single point, 2 runs (24 atoms, 12 k-points, spin-polarised, light settings): 11 to 18 s each on 4 vCPUs (Intel Xeon).", "PBEsol+U search for the lowest filling of the orbitals, 2 runs (24 atoms, 4 k-points, spin-polarised, light settings): 9 to 10 s each on 4 vCPUs (Intel Xeon).", "PBEsol+U relaxation, 3 runs (24 atoms, spin-polarised): from 9 s (18 k-points, 2 steps) to 64 s (72 k-points, 2 steps) on 16 vCPUs (Intel Xeon), summing to 2.0 min.", "PBEsol+U single point with band energies, 2 runs (24 atoms, 72 k-points, spin-polarised): 27 s (bands at 16 k-points) and 59 s (bands at 72 k-points) on 16 vCPUs (Intel Xeon).", "PBEsol+U DFPT permittivity and Born charges with their ground state (24 atoms, 24 k-points, 32-point k-mesh for the field's response in a reduced basis, spin-polarised): 5.0 min on 16 vCPUs (Intel Xeon).", "phono3py and FourPhonon, phonon Boltzmann transport with three-phonon scattering and randomly sampled four-phonon processes, after a fit of force constants to given forces (12 atoms, 729 three-phonon q-points): 3.6 min on 16 vCPUs (AMD EPYC).", "Together these used 21 vCPU-hours."]}}